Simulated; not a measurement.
{"formula": "Na3PuI6", "space_group": "C2", "property": "magnetic ground state among collinear orders", "method": {"name": "r²SCAN+rVV10", "program": "dft", "known_error": "On compounds of Ce, Yb and the actinides in our tests, it told rightly whether a magnet has a net moment or is an antiferromagnet in 29 of 41, and gave moments to 30 of 43 that have no magnetic order."}, "notes": ["The moments are spins alone, and a site's is that within a sphere whose radius is about 0.4 of its atom's shortest bond.", "The values with spin–orbit coupling rest on a further run, with no atom moved and the spins started along c. All the others leave it out. A small change in an actinide's spin doesn't show that the coupling matters little.", "A partly filled 5f shell has several states in r²SCAN, and a calculation can end in one that is up to 0.1 eV per atom above the lowest, with another gap and another ranking of the magnetic orders.", "The moments on plutonium are the spins alone, without the orbital moment, which opposes the spin and is usually as large or larger. The real moments on plutonium, and their order, may be quite different, or they may vanish. With five 5f electrons plutonium's real moment is about 1 μB at most, and with six it is zero, so a larger spin here doesn't mean a larger real moment.", "r²SCAN puts the filled 5f levels of plutonium too high and the empty ones too low, so the real gap may be much wider than r²SCAN's, as it was by 1.5 to 2 eV in our tests of three dioxides.", "With spin–orbit coupling a gap in r²SCAN+rVV10 is usually too narrow, so it needn't be nearer the real one than the gap without."], "caution": "Some of these results are doubtful; see the notes after them.", "structure": {"cell": {"a": 7.793, "b": 13.475, "c": 7.722, "beta": 109.94}, "sites": [["Na", "2a", 0, 0, 0], ["Na", "2a", 0, 0.3352, 0], ["Na", "2b", 0, 0.8363, 0.5], ["Pu", "2a", 0, 0.667, 0], ["I", "4c", 0.2466, 0.8298, 0.2502], ["I", "4c", 0.2426, 0.6679, 0.7545], ["I", "4c", 0.2472, 0.5049, 0.2492]], "relaxed_in": "r²SCAN+rVV10", "starting_structure": "a calculated one, made by putting other elements into a structure from the Materials Project or the Crystallography Open Database and relaxing it with the learned potential PET-OMat"}, "values": {"magnetic_order": "antiferromagnetic", "kind_of_order_is_decided_in_this_method": true, "net_moment_μB_per_formula_unit": 0.0, "site_moments_μB": {"Pu": [4.93, -4.93]}, "with_spin_orbit": {"sizes_of_spin_moments_μB": {"Pu": 4.76}}, "without_it_on_the_same_k_points": {"sizes_of_spin_moments_μB": {"Pu": 4.93}}, "list_of_orders": [{"order": "the ground state's order (spins opposed in none of the Pu–Pu pairs at 7.70 Å, all at 7.78 Å and half at 7.82 Å)", "energy_meV_per_magnetic_atom": -0.2}, {"order": "spins opposed in all of the Pu–Pu pairs at 7.70 Å, none at 7.78 Å and all at 7.82 Å", "energy_meV_per_magnetic_atom": -0.2}, {"order": "spins opposed in all of the Pu–Pu pairs at 7.70 Å, none at 7.78 Å and none at 7.82 Å", "energy_meV_per_magnetic_atom": -0.1}, {"order": "parallel spins", "energy_meV_per_magnetic_atom": 0}]}, "ground_state": {"method": "r²SCAN+rVV10", "program": "dft", "energy_above_hull_meV_per_atom": 9}, "notes_on_the_results": {"notes": ["By their coarse meshes of k-points, the list's energies can be several meV off.", "Spins are parallel out to 7.72 Å, and opposed in 2/3 of the Pu–Pu pairs at 7.79 Å and in all at 8.91 Å. The spins form alternating (110) layers, 6.4 Å apart. With its spins parallel, the net moment is 5.00 μB per formula unit, which counts the spin outside the spheres too.", "This is the lowest state found from six collinear starts. The list's distances and energies, per Pu, are from rougher runs with fewer k-points, on the structure relaxed from parallel spins. With the two compared states relaxed and with the full k-points, this state lies 7.1 meV per Pu below parallel spins. The list leaves out further states, from 0.0 up.", "The ground state's band edges weren't searched for again with spin–orbit coupling, so its gap with that may be too wide."]}}